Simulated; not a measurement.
{"formula": "BaLaGaO4", "space_group": "P2_12_12_1", "property": "Seebeck coefficient against doping and temperature", "of": {"carriers": "electrons"}, "method": {"name": "Boltzmann equation at a constant relaxation time, on HSE06's bands with spin–orbit coupling, as our own script fitted them to its levels and r²SCAN's", "program": "The DFT code and BoltzTraP2 26.3.1", "known_error": "In our only tests with gaps over 1 eV in r²SCAN, on three oxides and TiCoSb, whose gaps reach 2.2 eV, it fell short of all 14 measured coefficients, typically by a third."}, "notes": ["BoltzTraP2 interpolated the bands from 123 k-points that symmetry leaves distinct, and misses further points near the edges by about 2 meV.", "Each mass is that of one parabolic band with as many electrons and the same conductivity or Seebeck coefficient.", "The values without an axis are for grains of all orientations side by side.", "While one sign of carrier conducts, the coefficient depends on how the relaxation time changes with energy, and not on its length. The second set of values has scattering in proportion to the density of states, which in doped crystals missed measurements by more, nearly always falling short, and sometimes had the wrong sign.", "Doping only moves the Fermi level in the static crystal's bands, which is crude at 10²¹ per cm³. Phonon drag and polarons are left out, and whether the crystal can be so doped or so heated isn't calculated.", "The remaining notes are on the crystal's structure and ground state.", "The gap in r²SCAN is typically 20 to 30% too narrow, by our tests."], "values": {"net_doping_per_cm3": [1e+18, 1e+19, 1e+20, 1e+21], "seebeck_coefficient_microvolt_per_K": {"300 K": [-378, -180, -99, -46], "600 K": [-524, -332, -188, -81], "900 K": [-628, -432, -255, -109]}, "seebeck_coefficient_with_scattering_by_density_of_states_microvolt_per_K": {"300 K": [-339, -134, 51, -20], "600 K": [-416, -218, -35, -23], "900 K": [-489, -291, -104, -22]}, "seebeck_coefficient_by_axis_microvolt_per_K": {"a": {"300 K": [-373, -176, -103, -57], "600 K": [-527, -337, -198, -102], "900 K": [-646, -450, -275, -136]}, "b": {"300 K": [-381, -184, -95, -42], "600 K": [-522, -330, -183, -72], "900 K": [-619, -423, -244, -92]}, "c": {"300 K": [-379, -180, -99, -42], "600 K": [-522, -331, -186, -70], "900 K": [-622, -426, -248, -97]}}, "conductivity_over_relaxation_time_1e18_per_ohm_m_s": {"300 K": [0.074, 0.73, 3.7, 24], "600 K": [0.045, 0.43, 3.3, 23], "900 K": [0.031, 0.31, 2.8, 20]}, "conductivity_over_relaxation_time_by_axis_1e18_per_ohm_m_s": {"a": {"300 K": [0.065, 0.63, 3.1, 23], "600 K": [0.039, 0.37, 2.9, 23], "900 K": [0.029, 0.28, 2.6, 22]}, "b": {"300 K": [0.078, 0.78, 4.0, 24], "600 K": [0.048, 0.47, 3.6, 23], "900 K": [0.033, 0.33, 2.9, 20]}, "c": {"300 K": [0.078, 0.77, 3.9, 26], "600 K": [0.048, 0.46, 3.5, 23], "900 K": [0.033, 0.32, 2.9, 20]}}, "fermi_level_above_the_conduction_band_bottom_eV": {"300 K": [-0.05, 0.02, 0.13, 0.31], "600 K": [-0.18, -0.06, 0.08, 0.3], "900 K": [-0.35, -0.17, 0.02, 0.27]}, "conductivity_mass_in_electron_masses": {"300 K": [0.38, 0.39, 0.77, 1.2], "600 K": [0.63, 0.65, 0.85, 1.2], "900 K": [0.9, 0.91, 1.0, 1.4]}, "seebeck_mass_in_electron_masses": {"300 K": [0.41, 0.38, 0.77, 1.6], "600 K": [0.63, 0.66, 0.93, 1.4], "900 K": [0.95, 0.96, 1.1, 1.3]}, "highest_power_factor_over_relaxation_time_1e10_W_per_m_K2_s": {"300 K": 6.4, "600 K": 18, "900 K": 27}, "doping_at_that_power_factor_per_cm3": {"300 K": 5e+20, "600 K": 5e+20, "900 K": 5e+20}, "seebeck_coefficient_at_that_power_factor_microvolt_per_K": {"300 K": -70, "600 K": -118, "900 K": -148}, "with_a_coefficient_of_at_least_100_microvolt_per_K": {"highest_power_factor_over_relaxation_time_1e10_W_per_m_K2_s": {"300 K": 4.4}, "doping_at_that_power_factor_per_cm3": {"300 K": 1e+20}, "seebeck_coefficient_at_that_power_factor_microvolt_per_K": {"300 K": -100}}, "gap_of_these_bands_eV": 5.63}, "structure": {"cell": {"a": 5.913, "b": 7.264, "c": 10.011}, "sites": [["Ba", "4a", 0.0096, 0.0812, 0.4206], ["La", "4a", 0.0146, 0.2469, 0.7997], ["Ga", "4a", 0.0143, 0.5317, 0.4158], ["O", "4a", 0.0016, 0.4007, 0.5746], ["O", "4a", 0.1474, 0.7516, 0.4633], ["O", "4a", 0.2416, 0.4421, 0.3044], ["O", "4a", 0.2456, 0.9879, 0.1808]], "relaxed_in": "r²SCAN", "starting_structure": "a measured one from the Crystallography Open Database"}, "ground_state": {"method": "r²SCAN", "program": "dft", "energy_above_hull_meV_per_atom": 0, "magnetic_order": "none"}, "notes_on_the_results": {"notes": ["The bands are r²SCAN's, corrected by a fit to HSE06's own levels at 48 k-points. Near the edges the fit misses a point that is left out of it by about 18 meV, on average.", "The bands have a gap of 5.63 eV, against a gap of 4.71 eV in r²SCAN with spin–orbit coupling. HSE06 places f bands only roughly, so these results would be unreliable if the narrow f bands of La lay near a band edge, which this calculation doesn't tell.", "Within 0.3 eV of their bottom, the conduction bands have minima at Γ (one valley), at a point near k = (0.02, 0.03, 0.11) (one valley, in one spin–orbit branch, 0.13 eV higher) and at Γ (one valley, in one spin–orbit branch, 0.13 eV higher). Here k is in the reciprocal axes of the conventional cell. Near the conduction band's bottom the fit misses one of HSE06's own levels by 42 meV, so a valley there may be only the fit's, and the electrons' masses and coefficients may be well off. Valleys with a barrier of under 15 meV between them count as one. Where the coupling parts the spins, a valley that is named for a point may lie beside it.", "The highest power factor is sought among the dopings of 10¹⁷ to 10²¹ per cm³ that give the coefficient the carriers' own sign, and leave the Fermi level within 0.5 eV of the gap. At 300 K its coefficient is under 100 μV/K in size, so the carriers' own conduction of heat would leave a poor thermoelectric."]}, "run_times": {"this_property": ["r²SCAN+SOC single point with band energies, 7 runs (28 atoms, 24 k-points): from 28 s (bands at 4 k-points) to 89 s (bands at 29 k-points) on 16 vCPUs, summing to 7.1 min.", "Gaussian-process model of a hybrid's correction to the bands, 4 runs: 2 s each on 4 vCPUs (AMD EPYC), summing to 8 s.", "HSE06+SOC single point with band energies, 7 runs (28 atoms, 12 k-points, bands at 6 k-points, light settings): 2.8 to 3.7 min each on 32 vCPUs (AMD EPYC), summing to 23 min.", "BoltzTraP2, band interpolation and Boltzmann transport (28 atoms, 78 bands, 123 irreducible k-points): 21 s on 4 vCPUs (AMD EPYC).", "BoltzTraP2, band interpolation and search for valleys (28 atoms, 78 bands, 123 irreducible k-points): 9 s on 4 vCPUs (AMD EPYC).", "Together these used 14 vCPU-hours."]}}